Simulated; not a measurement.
{"formula": "CuAg2Zn", "space_group": "P4mm", "property": "electric field gradients and quadrupole couplings", "method": {"name": "r²SCAN", "program": "dft", "known_error": "In our tests on 74 crystals, 83 quadrupole couplings of various elements lay typically 10% from the measured ones, and within 25% four times in five, though small ones can be far off."}, "notes": ["The gradients are for atoms at rest. Vzz is the tensor's principal value of largest size. A coupling is the size of eQVzz/h, for the isotope's tabulated quadrupole moment Q (Stone, IAEA, INDC(NDS)-0833, 2021). A site's number counts its element's sites in the structure's order."], "caution": "Some of these results are doubtful; see the notes after them.", "values": {"sites": {"Cu": {"Vzz_1e21_V_per_m2": 0.61, "asymmetry": 0.0, "Vzz_axis": "along c", "isotope": "63Cu", "quadrupole_coupling_size_MHz": 3.23, "highest_NQR_line_MHz": 1.62}, "Ag1": {"Vzz_1e21_V_per_m2": 0.32, "asymmetry": 0.0}, "Ag2": {"Vzz_1e21_V_per_m2": null}, "Zn": {"Vzz_1e21_V_per_m2": 0.25, "asymmetry": 0.0, "isotope": "67Zn", "quadrupole_coupling_size_MHz": 0.727, "highest_NQR_line_MHz": 0.218}}}, "structure": {"cell": {"a": 2.912, "c": 7.027}, "sites": [["Cu", "1a", 0, 0, 0], ["Ag", "1a", 0, 0, 0.4602], ["Ag", "1b", 0.5, 0.5, 0.7525], ["Zn", "1b", 0.5, 0.5, 0.2027]], "relaxed_in": "r²SCAN", "starting_structure": "a calculated one from the Alexandria database"}, "ground_state": {"method": "r²SCAN", "program": "dft", "energy_above_hull_meV_per_atom": 53, "magnetic_order": "none"}, "notes_on_the_results": {"notes": ["In 10²¹ V/m², Vzz comes out as −0.2 (asymmetry 0.00) at Ag2. That isn't given as a value, since it changes much with the k-points.", "By Löwdin's projections, Cu's d orbitals hold 9.83 electrons, and dxy + dx²−y² − (dxz + dyz)/2 − dz² is 0.00, with z along the axis of Vzz. These counts move charge from anions to cations, so they compare only between sites with like neighbours, and to about 0.03 electron. A positive imbalance makes Vzz more positive, but uneven p orbitals, which aren't counted, often outweigh it.", "At Ag1 and Zn, a coarser mesh of k-points may change the gradient by up to a quarter, or by 0.04 × 10²¹ V/m² where it is small.", "The remaining notes are on the crystal's structure and ground state.", "The crystal's relaxation began in space group Pmm2 with 4 atoms in the primitive cell, and ended within 0.03 Å of the higher symmetry of space group P4mm."]}, "run_times": {"this_property": ["r²SCAN single point with electric field gradients (4 atoms, 16,038 k-points): 18 s on 16 vCPUs (AMD EPYC).", "r²SCAN single point with electric field gradients (4 atoms, 6,272 k-points): 76 s on 4 vCPUs (Intel Xeon).", "r²SCAN single point (4 atoms, 3,468 k-points): 56 s on 4 vCPUs (Intel Xeon).", "Together these used 14 vCPU-minutes."]}}